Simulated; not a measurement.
{"formula": "RhPd2Al3", "space_group": "P4/mmm", "property": "electric field gradients and quadrupole couplings", "method": {"name": "r²SCAN", "program": "our DFT code", "known_error": "In our tests on 74 crystals, 83 quadrupole couplings of various elements lay typically 10% from the measured ones, and within 25% four times in five, though small ones can be far off."}, "notes": ["The gradients are for atoms at rest. Vzz is the tensor's principal value of largest size. A coupling is the size of eQVzz/h, for the isotope's tabulated quadrupole moment Q (Stone, IAEA, INDC(NDS)-0833, 2021). A site's number counts its element's sites in the structure's order.", "The gradient at Pd is what is left of large parts that cancel. In our repeats of gradients over 0.3 × 10²¹ V/m² that passed our other checks, our DFT code's and VASP's sizes differed by over a quarter at 3 of 36 sites of Pd and 12 of 55 of Pt."], "caution": "Some of these results are doubtful; see the notes after them.", "structure": {"cell": {"a": 2.975, "c": 9.405}, "sites": [["Rh", "1a", 0, 0, 0], ["Pd", "2g", 0, 0, 0.3283], ["Al", "1d", 0.5, 0.5, 0.5], ["Al", "2h", 0.5, 0.5, 0.1606]], "relaxed_in": "r²SCAN", "starting_structure": "a calculated one from the Alexandria database"}, "values": {"sites": {"Rh": {"Vzz_1e21_V_per_m2": 0.85, "asymmetry": 0.0}, "Pd": {"Vzz_1e21_V_per_m2": 1.45, "asymmetry": 0.0, "isotope": "105Pd", "quadrupole_coupling_size_MHz": 23.1, "highest_NQR_line_MHz": 6.92}, "Al1": {"Vzz_1e21_V_per_m2": -0.41, "asymmetry": 0.0, "Vzz_axis": "along c", "isotope": "27Al", "quadrupole_coupling_size_MHz": 1.46, "highest_NQR_line_MHz": 0.438}, "Al2": {"Vzz_1e21_V_per_m2": 0.0}}}, "ground_state": {"method": "r²SCAN", "program": "our DFT code", "energy_above_hull_meV_per_atom": 37, "magnetic_order": "none"}, "notes_on_the_results": {"notes": ["By Löwdin's projections, Al1's p orbital along the axis of Vzz holds 0.80 electrons, and the two across it 0.75 each on average. These counts move charge from anions to cations, so they compare only between sites with like neighbours, and to about 0.03 electron. In our tests an imbalance of under 0.2 electron followed the gradient poorly.", "At Al2, Vzz is under 0.005 in size, and is counted as zero.", "At Rh and Pd, a coarser mesh of k-points may change the gradient by up to a quarter, or by 0.04 × 10²¹ V/m² where it is small."]}, "run_times": {"this_property": ["Our DFT code, r²SCAN single point with electric field gradients (6 atoms, 4,704 k-points): 8 s on 16 vCPUs (AMD EPYC).", "Our DFT code, r²SCAN single point with electric field gradients (6 atoms, 2,250 k-points): 17 s on 4 vCPUs (AMD EPYC).", "Our DFT code, r²SCAN single point (6 atoms, 1,152 k-points): 13 s on 4 vCPUs (AMD EPYC).", "Together these used 4.1 vCPU-minutes."]}}